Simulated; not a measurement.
{"formula": "NaYSiO4", "space_group": "Pnma", "property": "large polarons", "method": {"name": "r²SCAN, by Fröhlich's model and Feynman's solution of it, from the band masses, the Born charges and the vibrations at Γ", "program": "dft", "known_error": "In our tests on six simple semiconductors and halides, the electrons' coupling lay within 20% of the value that follows from measurements in five (listed by Devreese, arXiv:cond-mat/0004497) and was half of it in CuCl (whose measured phonon we took from memory), and holes, edges of d or f bands and compounds of Pb, Bi or Po weren't tested."}, "notes": ["Masses are in electron masses, at the polar phonons' energy from each band edge, and α is the Fröhlich coupling. The model leaves out short-range forces, which can trap a carrier whatever its α.", "Here k is in the reciprocal vectors of the cell that is given.", "The remaining notes are on the crystal's structure and ground state.", "The gap in r²SCAN is typically 20 to 30% too narrow, by our tests."], "caution": "The crystal's structure or ground state is in some doubt; see the notes after the results.", "structure": {"cell": {"a": 11.157, "b": 6.413, "c": 5.125}, "sites": [["Na", "4a", 0, 0, 0], ["Y", "4c", 0.2197, 0.25, 0.499], ["Si", "4c", 0.401, 0.25, 0.9367], ["O", "4c", 0.038, 0.25, 0.6698], ["O", "4c", 0.388, 0.25, 0.2498], ["O", "8d", 0.1704, 0.552, 0.2971]], "relaxed_in": "r²SCAN", "starting_structure": "a measured one from the Crystallography Open Database"}, "values": {"electron_frohlich_coupling": 2.33, "electron_polaron_binding_meV": 165, "electron_polaron_mass_m_e": 0.85, "hole_frohlich_coupling": null, "hole_polaron_binding_meV": null, "hole_polaron_mass_m_e": null, "mean_longitudinal_polar_phonon_meV": 68}, "ground_state": {"method": "r²SCAN", "program": "dft", "energy_above_hull_meV_per_atom": 0, "magnetic_order": "none"}, "notes_on_the_results": {"notes": ["ε∞ is 2.87 and ε₀ is 7.78, and 1/ε∞ − 1/ε₀, as a mean over directions, is 0.219. The longitudinal polar modes that screen most lie between 38 and 127 meV. One mean stands for them only roughly.", "Electrons, at Γ: the conductivity mass is 0.54, and α uses ⟨√m⟩² = 0.54. Summed over the polar modes, α is 2.33, and with a mean phonon of 68 meV the length √(ħ/2mω) is 10.2 Å. The polaron is bound by 165 meV, and its mass is 0.85.", "Holes, at the zone-boundary point k = (0.5, 0, 0.5): their bands are flat in some direction, so they have no mass, and the model doesn't apply.", "The remaining notes are on the crystal's structure and ground state.", "The crystal's relaxation began in space group Pna2_1 with 28 atoms in the primitive cell, and ended within 0.03 Å of the higher symmetry of space group Pnma.", "Learned potentials relaxed some other structures of this formula and put them higher, and DFT didn't calculate them, so one may still be lower."]}, "run_times": {"this_property": ["r²SCAN DFPT Γ-point phonons, permittivity and Born charges with their ground state (28 atoms, 24 k-points, further k-points of its own for the field's response): 1.8 min on 16 vCPUs (Intel Xeon).", "r²SCAN single point with band energies, 2 runs (28 atoms, 24 k-points, bands at 56 k-points): 9 to 25 s each on 16 vCPUs.", "Together these used 38 vCPU-minutes."]}}